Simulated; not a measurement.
{"formula": "Ta2Co2GaSb", "space_group": "I-42d", "property": "Mössbauer parameters", "of": {"nucleus": "121Sb"}, "method": {"name": "r²SCAN", "program": "dft", "known_error": "In our tests its isomer shifts missed 16 measured ones by 0.5 mm/s on average, and its quadrupole couplings missed 83 measured ones of various elements, three of them Sb's, by 10% in the median."}, "notes": ["The parameters are for atoms at rest. Velocities are for the γ ray of 37.13 keV. The coupling is eQVzz, for the ground level's tabulated quadrupole moment Q of −543 mb (Stone, IAEA, INDC(NDS)-0833, 2021).", "The isomer shift is against InSb, from the density at the nucleus by a straight line that is fitted to the measured shifts of 16 sites. In our tests that line put InSb itself at +0.47 mm/s, and not at zero. How well it ranks similar crystals hasn't been tested.", "Spin–orbit coupling is left out, which can move the gradients at and beside Ta and Sb. In our tests it moved some heavy elements' by next to nothing, and Bi's in Bi₂Se₃ by over half.", "The remaining notes are on the crystal's structure and ground state.", "In an intermetallic compound, boride, carbide or silicide of a transition metal, the gap in r²SCAN can be too wide as well as too narrow."], "structure": {"cell": {"a": 5.809, "c": 11.577}, "sites": [["Ta", "8c", 0, 0, 0.2428], ["Co", "8d", 0.2501, 0.25, 0.125], ["Ga", "4a", 0, 0, 0], ["Sb", "4b", 0, 0, 0.5]], "relaxed_in": "r²SCAN", "starting_structure": "a calculated one from the Open Quantum Materials Database"}, "values": {"sites": {"Sb": {"isomer_shift_mm_per_s": 3.41, "quadrupole_coupling_mm_per_s": -1.24, "Vzz_1e21_V_per_m2": 2.82, "asymmetry": 0, "Vzz_axis": "along c"}}}, "ground_state": {"method": "r²SCAN", "program": "dft", "energy_above_hull_meV_per_atom": 0, "magnetic_order": "none"}, "notes_on_the_results": {"notes": ["By Löwdin's projections, Sb's valence shell holds 1.44 s and 3.65 p electrons, of which the p orbital along the axis of Vzz holds 1.22 electrons, and the two across it 1.22 each on average. These counts move charge from anions to cations, so they compare only between sites with like neighbours, and to about 0.03 electron. In our tests an imbalance of under 0.2 electron followed the gradient poorly. In a few test crystals an s electron was worth about −19 mm/s of shift, and a p electron +1."]}, "run_times": {"this_property": ["r²SCAN single point with electric field gradients (12 atoms, 200 k-points): 24 s on 4 vCPUs (AMD EPYC).", "r²SCAN single point (12 atoms, 200 k-points): 35 s on 4 vCPUs (AMD EPYC).", "Together these used 3.9 vCPU-minutes."]}}